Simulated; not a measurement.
{"material": "amorphous Nb₀.₆Zr₀.₄O₂.₃ on GaN", "family": "amorphous insulators on GaN and silicon carbide", "design": {"channel": "GaN", "host": "Nb", "guest": "Zr", "share": 0.4, "nitrogen": 0}, "what": "one cell of amorphous Nb₀.₆Zr₀.₄O₂.₃", "formula": "Nb18Zr12O69", "method": "Quenched from the melt with the learned potential PET-MAD, which also gave the vibrations, and relaxed with its cell in r²SCAN (our DFT code). The gap with vibrations is from one snapshot, so its difference from the gap at rest is noisy. A gap is at Γ. It passes over one filled level for every 20 anions, and up to as many empty ones that are spread over fewer than ten atoms. The number of empty levels that are passed over is 0 in r²SCAN, 0 in HSE06, and in dielectric-dependent PBE0 0 at rest and 1 in the snapshot. So those four gaps may not all end on the same level. With no empty level passed over in each, and the same filled ones, the gaps would be 3.71, 4.76, 5.48 and 5.19 eV. Our DFT code is version 0.2.0, and VASP is version 6.6.1, in our patched build r10. PET-MAD gives forces in two ways, as the gradient of its energy and by a quicker direct prediction, which needn't agree with it. This cell was quenched with the gradient, and the glasses in the method's own check against measurements with the direct forces. The optical permittivity is from r²SCAN in VASP.", "check_against_measurements": {"summary": "Barriers for holes were compared with 18 photoemission values from three groups, mostly of simple oxides on GaN. A change of insulator within one group's values was 0.63 eV off, against 1.03 eV for predicting no change, but among the metal oxides alone it was hardly better than predicting no change. Barriers for electrons failed the same check (1.6 eV off, no better than no change), and oxynitrides, the interface's own dipole and the other properties are unchecked.", "properties": {"barrier for holes": {"bar": "missed, with an error in a change of 0.63 eV, where 0.5 was allowed and predicting no change gives 1.03", "least_change_taken_as_resolved": "0.65 eV"}}, "failed": {"barrier for electrons": "an error in a change of 1.63 eV, against a bar of 0.50 and 1.60 for predicting no change"}}, "known_limit": "Against 12 measured cases on GaN and SiC, ten of this method's conduction edges were within about 0.8 eV, as often high as low. MgO's was about 3 eV too low, and that of an oxide of Al and Ti 1.5 eV too high. So a change in the barrier for electrons between insulators was no better than predicting none.", "caveats": ["By our own rule, a cell is partly crystallised if its cations' strongest Bragg peak is over half a perfect crystal's. Glassy ones have 0.15 to 0.4 of it, and some lie between.", "The hybrid's gaps of these glasses can miss those of real films by about 2 eV either way. Silica's is 9.9 eV against a measured 8.9 (Afanas'ev and Stesmans, 2000), and MgO's barriers on GaN are 2.3 eV for holes and 0.1 for electrons, against a measured 1.2 and 2.8 (Supardan and colleagues, 2019)."], "quench_ps": 13.8, "partly_crystallised": false, "density_g_cm3": 4.162, "optical_permittivity_zz": 4.071, "gap_ev": {"r2scan": 3.713, "hse06": 4.758, "dielectric_dependent_pbe0": 5.484, "dielectric_dependent_pbe0_with_vibrations": 5.228}, "cations": {"Nb": {"anions_around": 5.444, "median_bond_angstrom": 1.975}, "Zr": {"anions_around": 5.917, "median_bond_angstrom": 2.107}}, "largest_force_left_ev_angstrom": 0.037, "structure_from_learned_potential": {"lattice_angstrom": [[11.55, 0.0, 0.0], [0.0, 11.55, 0.0], [0.0, 0.0, 11.55]], "sites_fractional": [["O", 0.1256, 0.6924, 0.3936], ["Nb", 0.0204, 0.4944, 0.2304], ["Nb", 0.1921, 0.6785, 0.1034], ["O", 0.0557, 0.3639, 0.6178], ["O", 0.473, 0.4526, 0.7856], ["O", 0.7191, 0.6624, 0.6583], ["O", 0.4538, 0.6533, 0.3777], ["Nb", 0.3929, 0.5177, 0.9141], ["O", 0.0623, 0.4777, 0.8399], ["O", 0.3803, 0.0456, 0.55], ["Zr", 0.8275, 0.1004, 0.7553], ["O", 0.4795, 0.2441, 0.6226], ["O", 0.9383, 0.2481, 0.8291], ["O", 0.0397, 0.6375, 0.1308], ["O", 0.9623, 0.0051, 0.7071], ["Nb", 0.7844, 0.9727, 0.0669], ["O", 0.4226, 0.4498, 0.2711], ["O", 0.6041, 0.3592, 0.9845], ["Zr", 0.2779, 0.1725, 0.6163], ["O", 0.4955, 0.1405, 0.0883], ["O", 0.5673, 0.3335, 0.4049], ["Nb", 0.9667, 0.7156, 0.4349], ["O", 0.359, 0.6493, 0.8042], ["O", 0.1358, 0.2541, 0.9284], ["Zr", 0.4712, 0.9594, 0.0108], ["O", 0.8911, 0.189, 0.5909], ["O", 0.9306, 0.584, 0.3247], ["O", 0.9235, 0.4125, 0.1331], ["Zr", 0.7534, 0.4095, 0.0837], ["O", 0.9117, 0.6247, 0.552], ["Nb", 0.6146, 0.2011, 0.9812], ["O", 0.9845, 0.1561, 0.3827], ["O", 0.47, 0.2057, 0.8641], ["O", 0.7839, 0.8193, 0.0472], ["O", 0.0727, 0.0343, 0.9501], ["O", 0.2928, 0.7204, 0.5837], ["O", 0.1904, 0.0481, 0.244], ["Nb", 0.4852, 0.9332, 0.4895], ["O", 0.2652, 0.0903, 0.7797], ["O", 0.83, 0.7885, 0.3594], ["O", 0.2784, 0.521, 0.4457], ["Zr", 0.571, 0.3226, 0.7422], ["Nb", 0.7322, 0.9148, 0.3791], ["O", 0.5344, 0.8166, 0.0808], ["O", 0.0107, 0.862, 0.493], ["Zr", 0.2633, 0.3872, 0.3275], ["Nb", 0.7574, 0.5339, 0.5696], ["O", 0.5875, 0.0744, 0.4698], ["Zr", 0.2071, 0.951, 0.9005], ["O", 0.7364, 0.9839, 0.2228], ["O", 0.5621, 0.8991, 0.3308], ["Nb", 0.0775, 0.3411, 0.7865], ["O", 0.0505, 0.2296, 0.1433], ["O", 0.7632, 0.2205, 0.0564], ["Zr", 0.6503, 0.8179, 0.702], ["O", 0.3854, 0.8912, 0.8738], ["O", 0.7551, 0.5582, 0.0065], ["O", 0.6202, 0.7618, 0.861], ["O", 0.5865, 0.6506, 0.2075], ["O", 0.2568, 0.5843, 0.9934], ["Zr", 0.9872, 0.0275, 0.5447], ["Nb", 0.289, 0.6766, 0.4272], ["O", 0.0712, 0.376, 0.3606], ["Zr", 0.649, 0.6914, 0.0142], ["O", 0.7241, 0.9664, 0.7259], ["Nb", 0.3382, 0.7853, 0.7312], ["O", 0.1942, 0.8474, 0.7591], ["Zr", 0.9814, 0.1677, 0.9851], ["Nb", 0.5584, 0.521, 0.3105], ["O", 0.1901, 0.8182, 0.0232], ["Nb", 0.3459, 0.1129, 0.19], ["Nb", 0.9715, 0.3022, 0.4959], ["Nb", 0.4918, 0.2111, 0.4558], ["O", 0.1859, 0.498, 0.2103], ["O", 0.6743, 0.4395, 0.2265], ["O", 0.2935, 0.7134, 0.2319], ["O", 0.5042, 0.5801, 0.0008], ["Nb", 0.0423, 0.1087, 0.2385], ["O", 0.8564, 0.4061, 0.4842], ["O", 0.4304, 0.1185, 0.3208], ["Zr", 0.4615, 0.7867, 0.2444], ["O", 0.8532, 0.0516, 0.9271], ["O", 0.2482, 0.3045, 0.7445], ["O", 0.6413, 0.0142, 0.9869], ["O", 0.655, 0.5519, 0.4512], ["Nb", 0.3031, 0.2204, 0.8926], ["O", 0.9391, 0.032, 0.1374], ["O", 0.6449, 0.8568, 0.5178], ["O", 0.2843, 0.2597, 0.2032], ["O", 0.3035, 0.0851, 0.0004], ["O", 0.3236, 0.269, 0.4595], ["O", 0.3686, 0.8512, 0.4079], ["O", 0.1286, 0.1322, 0.5551], ["O", 0.6854, 0.2052, 0.8209], ["O", 0.6986, 0.416, 0.6636], ["O", 0.8267, 0.0083, 0.4591], ["O", 0.4766, 0.8516, 0.6496], ["O", 0.3415, 0.3675, 0.9614], ["O", 0.3834, 0.9421, 0.1612]]}, "structure_after_r2scan": {"lattice_angstrom": [[11.821, -0.267, -0.011], [-0.267, 11.354, 0.226], [-0.011, 0.226, 11.517]], "sites_fractional": [["O", 0.1292, 0.698, 0.3999], ["Nb", 0.0153, 0.4956, 0.2274], ["Nb", 0.2034, 0.6664, 0.1051], ["O", 0.0571, 0.3679, 0.6116], ["O", 0.4783, 0.4551, 0.785], ["O", 0.7233, 0.6695, 0.6534], ["O", 0.4531, 0.6494, 0.3828], ["Nb", 0.4029, 0.5125, 0.9171], ["O", 0.0922, 0.478, 0.8321], ["O", 0.3806, 0.045, 0.5488], ["Zr", 0.8251, 0.1071, 0.7556], ["O", 0.4815, 0.2492, 0.6231], ["O", 0.953, 0.2471, 0.8258], ["O", 0.0471, 0.6323, 0.1187], ["O", 0.9454, 0.9987, 0.7118], ["Nb", 0.7765, 0.9874, 0.0758], ["O", 0.4168, 0.4551, 0.2686], ["O", 0.6196, 0.3623, 0.9572], ["Zr", 0.2783, 0.1683, 0.6121], ["O", 0.4859, 0.1443, 0.0872], ["O", 0.5616, 0.3473, 0.4048], ["Nb", 0.9725, 0.7213, 0.4298], ["O", 0.3695, 0.647, 0.807], ["O", 0.1464, 0.246, 0.9216], ["Zr", 0.4596, 0.9588, 0.0084], ["O", 0.8891, 0.1894, 0.5923], ["O", 0.9369, 0.5923, 0.3184], ["O", 0.9103, 0.4104, 0.1414], ["Zr", 0.7462, 0.4148, 0.0833], ["O", 0.9165, 0.6306, 0.5521], ["Nb", 0.6119, 0.1985, 0.9828], ["O", 0.9863, 0.1561, 0.3856], ["O", 0.4689, 0.1994, 0.8623], ["O", 0.7691, 0.8315, 0.0618], ["O", 0.0686, 0.0151, 0.9384], ["O", 0.2963, 0.712, 0.586], ["O", 0.1846, 0.0465, 0.2441], ["Nb", 0.4855, 0.9364, 0.4873], ["O", 0.2658, 0.083, 0.7772], ["O", 0.8292, 0.7884, 0.363], ["O", 0.27, 0.514, 0.4436], ["Zr", 0.5744, 0.3267, 0.7475], ["Nb", 0.7325, 0.9103, 0.3829], ["O", 0.5127, 0.8082, 0.0732], ["O", 0.0126, 0.8744, 0.4773], ["Zr", 0.2642, 0.3862, 0.3203], ["Nb", 0.7605, 0.5428, 0.5674], ["O", 0.5848, 0.084, 0.4716], ["Zr", 0.2038, 0.9389, 0.893], ["O", 0.7387, 0.9983, 0.2323], ["O", 0.5637, 0.9044, 0.3305], ["Nb", 0.0931, 0.3409, 0.7778], ["O", 0.0556, 0.2295, 0.1393], ["O", 0.7393, 0.2162, 0.0777], ["Zr", 0.6472, 0.8184, 0.7034], ["O", 0.3821, 0.8917, 0.8666], ["O", 0.7564, 0.5723, 0.0134], ["O", 0.6183, 0.7573, 0.8631], ["O", 0.5899, 0.6615, 0.2143], ["O", 0.2748, 0.579, 0.0004], ["Zr", 0.9809, 0.0287, 0.5503], ["Nb", 0.2884, 0.6734, 0.4297], ["O", 0.0642, 0.3784, 0.3579], ["Zr", 0.6444, 0.6951, 0.0231], ["O", 0.7156, 0.9728, 0.7262], ["Nb", 0.3392, 0.7828, 0.731], ["O", 0.1949, 0.8343, 0.7556], ["Zr", 0.999, 0.1546, 0.9801], ["Nb", 0.5552, 0.5233, 0.3144], ["O", 0.2057, 0.8119, 0.0243], ["Nb", 0.3448, 0.1103, 0.1933], ["Nb", 0.9676, 0.3104, 0.4927], ["Nb", 0.4898, 0.2159, 0.4599], ["O", 0.1812, 0.4964, 0.2071], ["O", 0.6566, 0.4449, 0.2165], ["O", 0.2961, 0.7076, 0.2366], ["O", 0.5135, 0.5641, 0.0102], ["Nb", 0.0419, 0.1072, 0.2423], ["O", 0.8558, 0.4117, 0.4842], ["O", 0.4252, 0.1174, 0.3259], ["Zr", 0.4621, 0.788, 0.2472], ["O", 0.8471, 0.0656, 0.9346], ["O", 0.2562, 0.3017, 0.7364], ["O", 0.6308, 0.0149, 0.9929], ["O", 0.6618, 0.5583, 0.4466], ["Nb", 0.3079, 0.2122, 0.8876], ["O", 0.9409, 0.0298, 0.1376], ["O", 0.6373, 0.857, 0.5182], ["O", 0.2848, 0.2574, 0.2006], ["O", 0.2989, 0.0741, 0.9981], ["O", 0.3245, 0.2677, 0.4562], ["O", 0.371, 0.8499, 0.4076], ["O", 0.126, 0.1298, 0.5661], ["O", 0.683, 0.2003, 0.8212], ["O", 0.7035, 0.42, 0.6654], ["O", 0.8222, 0.0038, 0.4674], ["O", 0.4766, 0.853, 0.6497], ["O", 0.3469, 0.3576, 0.9612], ["O", 0.3829, 0.9412, 0.1667]]}, "run_times": ["r²SCAN and HSE06 on the channel's crystal in our DFT code (4 atoms): 11 s on 16 vCPUs (Intel Xeon).", "melt and quench of the insulator on the channel with PET-MAD, 10 runs (276 atoms): 976 to 2,521 s each on 16 vCPUs (AMD EPYC, Intel Xeon).", "r²SCAN relaxation of the stack in our DFT code, 10 runs (366 atoms): 465 to 1,116 s each on 16 vCPUs (Intel Xeon).", "melt, quench and vibrations of the glass with PET-MAD, on its energy's gradient, 6 runs (99 atoms): 1,923 to 4,288 s each on 4 vCPUs (AMD EPYC, Intel Xeon).", "r²SCAN relaxation of the glass in our DFT code, 6 runs (99 atoms): 137 to 793 s each on 16 vCPUs (AMD EPYC).", "levels of the glass in our DFT code, once with HSE06 and twice with dielectric-dependent PBE0, 6 runs (99 atoms): 227 to 463 s each on 16 vCPUs (AMD EPYC)."]}